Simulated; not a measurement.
{"series": "CCCHCO* → CHCC* + CO*, on the clean faces of conductors", "what_changes": "the face", "about": "These values are gathered from the members' own records, and the series may have further members that aren't given here. A pair of members is compared in the methods that have both. The methods disagree on it if two put it in opposite orders, each by more than any stated margin, and it's otherwise too close to tell if one is within that margin. Signs are counted likewise. A percentage is null where the mean size is within the margin. Agreement between methods doesn't show that they're right.", "quantities": [{"quantity": "the reaction's energy, in eV", "methods_and_checks": ["Plane-wave PAW DFT. rev-vdW-DF2 made the structures and vibrations, from starts that learned potentials proposed, and r²SCAN+rVV10, optB88-vdW and RPBE are single points on those structures. optB88-vdW is close kin to rev-vdW-DF2, so their agreement shows little, and RPBE has no dispersion, so it binds large fragments too weakly. A star marks what is adsorbed. Each fragment is alone in its cell on a clean face, where a film that grows is crowded and rough. Energies are electronic, with no zero-point energy unless they say so. Against 9 binding energies of H, O and small molecules on Ru, Rh and Ir, derived from measurements, the mean absolute error was 0.33 eV (29% of the mean size) in rev-vdW-DF2, 0.49 (43%) in r²SCAN+rVV10, 0.33 (29%) in optB88-vdW and 0.29 (25%) in RPBE. In rev-vdW-DF2, all of them were too strong. RPBE's error is mostly that of NH₃ and two alkanes, which it binds too weakly or not at all. In rev-vdW-DF2, 7 differences between them of over 0.2 eV (0.61 on average) were 25% off, and 100% had the right sign. So rev-vdW-DF2 missed our pass mark (0.2 eV and 25%, with differences under 50% off and 85% right in sign). Trends between faces are barely tested. No measured case had a halogen, a precursor or a large ligand, or was on Mo or a compound."], "members": [{"member": "Co(0001)", "note": "CCCHCO* changes the cell's moment by -2.9 μB in rev-vdW-DF2, but by -0.8 in r²SCAN+rVV10, so their magnetic states may differ.", "rev-vdW-DF2": -0.33, "r²SCAN+rVV10": -0.25, "optB88-vdW": -0.3, "RPBE": -0.38}, {"member": "CoSi₂(111)", "rev-vdW-DF2": -0.27, "r²SCAN+rVV10": -0.44, "optB88-vdW": -0.15, "RPBE": -0.37}, {"member": "Ir(100)", "rev-vdW-DF2": -0.34, "r²SCAN+rVV10": -0.45, "optB88-vdW": -0.39, "RPBE": -0.43}, {"member": "Rh(100)", "rev-vdW-DF2": -0.37, "r²SCAN+rVV10": -0.46, "optB88-vdW": -0.35, "RPBE": -0.41}, {"member": "Ru(10-11)", "rev-vdW-DF2": -0.77, "r²SCAN+rVV10": -0.79, "optB88-vdW": -0.7, "RPBE": -0.86}], "agreement": {"margin": 0.05, "all methods but RPBE": {"on_each_member's_sign": {"agree": 5, "disagree": 0}, "on_each_pair's_order": {"agree": 4, "disagree": 1, "too_close_to_tell": 5}}, "all methods": {"on_each_member's_sign": {"agree": 5, "disagree": 0}, "on_each_pair's_order": {"agree": 4, "disagree": 1, "too_close_to_tell": 5}}, "r²SCAN+rVV10 against rev-vdW-DF2": {"on_each_member's_sign": {"agree": 5, "disagree": 0}, "on_each_pair's_order": {"agree": 4, "disagree": 1, "too_close_to_tell": 5}, "mean_difference": -0.062, "mean_absolute_difference_as_percent_of_the_mean_size": 22.6, "mean_absolute_difference_in_changes_between_members_as_percent_of_their_mean_size": 56.7}, "optB88-vdW against rev-vdW-DF2": {"on_each_member's_sign": {"agree": 5, "disagree": 0}, "on_each_pair's_order": {"agree": 7, "disagree": 0, "too_close_to_tell": 3}, "mean_difference": 0.038, "mean_absolute_difference_as_percent_of_the_mean_size": 13.9, "mean_absolute_difference_in_changes_between_members_as_percent_of_their_mean_size": 37.5}, "RPBE against rev-vdW-DF2": {"on_each_member's_sign": {"agree": 5, "disagree": 0}, "on_each_pair's_order": {"agree": 5, "disagree": 0, "too_close_to_tell": 5}, "mean_difference": -0.074, "mean_absolute_difference_as_percent_of_the_mean_size": 17.8, "mean_absolute_difference_in_changes_between_members_as_percent_of_their_mean_size": 15.4}}}, {"quantity": "the barrier, as the rise from the reactants to the highest of them, the top and the products, in eV", "methods_and_checks": ["Plane-wave PAW DFT. rev-vdW-DF2 made the structures and vibrations, from starts that learned potentials proposed, and r²SCAN+rVV10, optB88-vdW and RPBE are single points on those structures. optB88-vdW is close kin to rev-vdW-DF2, so their agreement shows little, and RPBE has no dispersion, so it binds large fragments too weakly. A star marks what is adsorbed. Each fragment is alone in its cell on a clean face, where a film that grows is crowded and rough. Energies are electronic, with no zero-point energy unless they say so. Against 15 barriers of small molecules on Ru, Rh, Ir and NiAl, derived from measurements (three are those of functionals that match molecular beams, one of them RPBE), the mean absolute error was 0.41 eV (46% of the mean size) in rev-vdW-DF2, 0.50 (55%) in r²SCAN+rVV10, 0.35 (39%) in optB88-vdW and 0.16 (18%) in RPBE. On average rev-vdW-DF2 put the 7 from the gas 0.56 eV (77%) too low, the 5 splittings on the surface 0.29 eV (31%) too low and the 3 recombinations 0.28 eV (22%) too high. In rev-vdW-DF2, 29 differences between them of over 0.2 eV (0.87 on average) were 58% off, and 86% had the right sign. So rev-vdW-DF2 missed our pass mark (0.2 eV and 25%, with differences under 50% off and 85% right in sign). RPBE met it. Trends between faces are barely tested. No measured case had a halogen, a precursor or a large ligand, or was on Mo or a silicide."], "members": [{"member": "Co(0001)", "note": "CCCHCO* changes the cell's moment by -2.9 μB in rev-vdW-DF2, but by -0.8 in r²SCAN+rVV10, so their magnetic states may differ.", "rev-vdW-DF2": 0.53, "r²SCAN+rVV10": 0.49, "optB88-vdW": 0.53, "RPBE": 0.32}, {"member": "CoSi₂(111)", "rev-vdW-DF2": 1.04, "r²SCAN+rVV10": 0.98, "optB88-vdW": 1.02, "RPBE": 0.91}, {"member": "Ir(100)", "rev-vdW-DF2": 0.83, "r²SCAN+rVV10": 0.85, "optB88-vdW": 0.8, "RPBE": 0.82}, {"member": "Rh(100)", "rev-vdW-DF2": 0.5, "r²SCAN+rVV10": 0.49, "optB88-vdW": 0.53, "RPBE": 0.49}, {"member": "Ru(10-11)", "rev-vdW-DF2": 0.53, "r²SCAN+rVV10": 0.61, "optB88-vdW": 0.54, "RPBE": 0.27}], "agreement": {"margin": 0.05, "all methods but RPBE": {"on_each_member's_sign": {"agree": 5, "disagree": 0}, "on_each_pair's_order": {"agree": 7, "disagree": 0, "too_close_to_tell": 3}}, "all methods": {"on_each_member's_sign": {"agree": 5, "disagree": 0}, "on_each_pair's_order": {"agree": 7, "disagree": 1, "too_close_to_tell": 2}}, "r²SCAN+rVV10 against rev-vdW-DF2": {"on_each_member's_sign": {"agree": 5, "disagree": 0}, "on_each_pair's_order": {"agree": 7, "disagree": 0, "too_close_to_tell": 3}, "mean_difference": -0.002, "mean_absolute_difference_as_percent_of_the_mean_size": 6.1, "mean_absolute_difference_in_changes_between_members_as_percent_of_their_mean_size": 24.6}, "optB88-vdW against rev-vdW-DF2": {"on_each_member's_sign": {"agree": 5, "disagree": 0}, "on_each_pair's_order": {"agree": 7, "disagree": 0, "too_close_to_tell": 3}, "mean_difference": -0.002, "mean_absolute_difference_as_percent_of_the_mean_size": 2.6, "mean_absolute_difference_in_changes_between_members_as_percent_of_their_mean_size": 10.9}, "RPBE against rev-vdW-DF2": {"on_each_member's_sign": {"agree": 5, "disagree": 0}, "on_each_pair's_order": {"agree": 7, "disagree": 0, "too_close_to_tell": 3}, "mean_difference": -0.124, "mean_absolute_difference_as_percent_of_the_mean_size": 18.1, "mean_absolute_difference_in_changes_between_members_as_percent_of_their_mean_size": 50.7}}}]}